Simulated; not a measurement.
{"formula": "Er2Ti2O7", "space_group": "Fd-3m", "property": "infrared spectrum", "method": {"name": "r²SCAN, from the harmonic vibrations at Γ and the Born charges", "program": "our DFT code", "known_error": "In our tests of r²SCAN on 200 measured infrared and Raman lines of 41 crystals, half of the frequencies were within 1.6% and nine in ten within 7%, soft ones worst, but no intensity was compared with a measurement; none of those tests used our PAW files with 4f in the core."}, "notes": ["By symmetry, the optical modes are A1g + Eg + 4T2g, seen in Raman spectra alone; 7T1u, seen in infrared spectra alone; and 3A2u + 3Eu + 2T1g + 4T2u, seen in neither.", "Only a few kinds of bond are examined in naming a mode's motion, so it may also stretch others.", "The lines are at their harmonic, transverse frequencies. Stability away from Γ wasn't calculated. Intensities are areas, averaged over directions and for a mole of the formula as it's written. A relative one has the largest as 100, and is null where symmetry forbids the line. Only the main shares of the kinetic energy are given.", "The remaining notes are on the crystal's structure and ground state.", "Er is calculated as trivalent, with its 4f electrons held in the core, so their moment and levels are left out. Its PAW file is pslibrary's, regenerated with an added f projector that was set by agreement with VASP.", "The gap in r²SCAN is usually too narrow, but the 4f levels that are left out, above all Pr's and Tb's, can really lie inside a wide gap, and make the real one narrower still."], "caution": "Some of these results are doubtful; see the notes after them.", "values": {"infrared_active_lines": 7, "strongest_line_cm-1": 372, "its_intensity_km_per_mol": 5160, "total_intensity_km_per_mol": 18803, "highest_polar_longitudinal_frequency_cm-1": 731, "lines": [{"frequency_cm-1": 18, "symmetry": "T2u", "relative_intensity": null, "raman_active": false, "kinetic_energy": "Er 92%"}, {"frequency_cm-1": 61, "symmetry": "T2u", "relative_intensity": null, "raman_active": false, "kinetic_energy": "Ti 91%"}, {"frequency_cm-1": 62, "symmetry": "T1u", "relative_intensity": 59, "raman_active": false, "kinetic_energy": "Ti 83%, Er 16%"}, {"frequency_cm-1": 63, "symmetry": "Eu", "relative_intensity": null, "raman_active": false, "kinetic_energy": "Er 96%"}, {"frequency_cm-1": 95, "symmetry": "T1u", "relative_intensity": 89, "raman_active": false, "kinetic_energy": "Er 68%, O 31%"}, {"frequency_cm-1": 161, "symmetry": "T1u", "relative_intensity": 82, "raman_active": false, "kinetic_energy": "O 61%, Er 34%"}, {"frequency_cm-1": 177, "symmetry": "Eu", "relative_intensity": null, "raman_active": false, "kinetic_energy": "O 78%, Ti 22%"}, {"frequency_cm-1": 231, "symmetry": "T1u", "relative_intensity": 24, "raman_active": false, "kinetic_energy": "O 86%"}, {"frequency_cm-1": 239, "symmetry": "A2u", "relative_intensity": null, "raman_active": false, "kinetic_energy": "Er 83%"}, {"frequency_cm-1": 265, "symmetry": "T1g", "relative_intensity": null, "raman_active": false, "kinetic_energy": "O 100%"}, {"frequency_cm-1": 301, "symmetry": "T2u", "relative_intensity": null, "raman_active": false, "kinetic_energy": "O 100%"}, {"frequency_cm-1": 311, "symmetry": "T2g", "relative_intensity": null, "raman_active": true, "kinetic_energy": "O 100%"}, {"frequency_cm-1": 333, "symmetry": "Eg", "relative_intensity": null, "raman_active": true, "kinetic_energy": "O 100%"}, {"frequency_cm-1": 367, "symmetry": "A2u", "relative_intensity": null, "raman_active": false, "kinetic_energy": "O 63%, Ti 21%, Er 16%"}, {"frequency_cm-1": 372, "symmetry": "T1u", "relative_intensity": 100, "raman_active": false, "kinetic_energy": "Ti 65%, O 34%", "motion": "stretches Ti–O"}, {"frequency_cm-1": 412, "symmetry": "A2u", "relative_intensity": null, "raman_active": false, "kinetic_energy": "Ti 77%, O 22%"}, {"frequency_cm-1": 439, "symmetry": "T1u", "relative_intensity": 3, "raman_active": false, "kinetic_energy": "O 94%"}, {"frequency_cm-1": 454, "symmetry": "T2g", "relative_intensity": null, "raman_active": true, "kinetic_energy": "O 100%"}, {"frequency_cm-1": 484, "symmetry": "Eu", "relative_intensity": null, "raman_active": false, "kinetic_energy": "Ti 76%, O 21%", "motion": "stretches Ti–O"}, {"frequency_cm-1": 514, "symmetry": "A1g", "relative_intensity": null, "raman_active": true, "kinetic_energy": "O 100%"}, {"frequency_cm-1": 547, "symmetry": "T1u", "relative_intensity": 7, "raman_active": false, "kinetic_energy": "O 73%, Ti 26%", "motion": "stretches Ti–O"}, {"frequency_cm-1": 559, "symmetry": "T1g", "relative_intensity": null, "raman_active": false, "kinetic_energy": "O 100%", "motion": "stretches Ti–O"}, {"frequency_cm-1": 585, "symmetry": "T2g", "relative_intensity": null, "raman_active": true, "kinetic_energy": "O 100%"}, {"frequency_cm-1": 600, "symmetry": "T2u", "relative_intensity": null, "raman_active": false, "kinetic_energy": "O 100%", "motion": "stretches Ti–O"}, {"frequency_cm-1": 797, "symmetry": "T2g", "relative_intensity": null, "raman_active": true, "kinetic_energy": "O 100%", "motion": "stretches Ti–O"}]}, "structure": {"origin_choice": 2, "cell": {"a": 10.027}, "sites": [["Er", "16c", 0, 0, 0], ["Ti", "16d", 0.5, 0.5, 0.5], ["O", "8a", 0.125, 0.125, 0.125], ["O", "48f", 0.4185, 0.125, 0.125]], "relaxed_in": "r²SCAN", "starting_structure": "a calculated one from the Materials Project"}, "ground_state": {"method": "r²SCAN", "program": "our DFT code", "energy_above_hull_meV_per_atom": 0, "magnetic_order_without_4f_moments": "none"}, "notes_on_the_results": {"notes": ["The second strongest line, at 95 cm⁻¹, is 89% as strong as the strongest, so a small error could make them change places.", "The Born charges, as means over directions and each element's atoms, are 3.94 for Er, 6.48 for Ti and −2.98 for O. A line's dipole needn't follow from the mean Born charges, since their principal values run from −4.79 to −1.86 for O. A flat surface's strongest phonon polariton, at which the permittivity is −1, lies at 682 cm⁻¹.", "The lowest vibration at Γ, at 18 cm⁻¹, is too near zero to tell whether the crystal would distort.", "The remaining notes are on the crystal's structure and ground state.", "Learned potentials relaxed some other structures of this formula and put them higher, and DFT didn't calculate them, so one may still be lower."]}, "run_times": {"this_property": ["Our DFT code, r²SCAN DFPT Γ-point phonons, permittivity and Born charges with their ground state (22 atoms, 4×4×4 k-mesh, 6×6×6 k-mesh for the field's response in a reduced basis): 5.8 min on 16 vCPUs (AMD EPYC)."]}}